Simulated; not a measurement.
{"formula": "Ca4Cu5P6", "space_group": "Cmcm", "property": "electric field gradients and quadrupole couplings", "method": {"name": "r²SCAN", "program": "dft", "known_error": "In our tests on 74 crystals, 83 quadrupole couplings of various elements lay typically 10% from the measured ones, and within 25% four times in five, though small ones can be far off."}, "notes": ["The gradients are for atoms at rest. Vzz is the tensor's principal value of largest size. A coupling is the size of eQVzz/h, for the isotope's tabulated quadrupole moment Q (Stone, IAEA, INDC(NDS)-0833, 2021). A site's number counts its element's sites in the structure's order."], "caution": "Some of these results are doubtful; see the notes after them.", "structure": {"cell": {"a": 3.979, "b": 17.57, "c": 15.186}, "sites": [["Ca", "8f", 0, 0.017, 0.1211], ["Ca", "8f", 0, 0.1767, 0.5688], ["Cu", "4c", 0, 0.1455, 0.25], ["Cu", "4c", 0, 0.2956, 0.25], ["Cu", "4c", 0, 0.4396, 0.25], ["Cu", "8f", 0, 0.3539, 0.615], ["P", "4c", 0, 0.5694, 0.25], ["P", "4c", 0, 0.8782, 0.25], ["P", "8f", 0, 0.2155, 0.1215], ["P", "8f", 0, 0.4373, 0.0081]], "relaxed_in": "r²SCAN", "starting_structure": "a calculated one from the Alexandria database"}, "values": {"sites": {"Ca1": {"Vzz_1e21_V_per_m2": 0.56, "asymmetry": 0.35, "isotope": "43Ca", "quadrupole_coupling_size_MHz": 0.55, "highest_NQR_line_MHz": 0.116}, "Ca2": {"Vzz_1e21_V_per_m2": 0.72, "asymmetry": 0.87, "isotope": "43Ca", "quadrupole_coupling_size_MHz": 0.713, "highest_NQR_line_MHz": 0.14}, "Cu1": {"Vzz_1e21_V_per_m2": -1.95, "asymmetry": 0.6, "Vzz_axis": "along c", "isotope": "63Cu", "quadrupole_coupling_size_MHz": 10.4, "highest_NQR_line_MHz": 5.48}, "Cu2": {"Vzz_1e21_V_per_m2": 2.64, "asymmetry": 0.32, "Vzz_axis": "along a", "isotope": "63Cu", "quadrupole_coupling_size_MHz": 14.0, "highest_NQR_line_MHz": 7.13}, "Cu3": {"Vzz_1e21_V_per_m2": 3.79, "asymmetry": 0.46, "Vzz_axis": "along c", "isotope": "63Cu", "quadrupole_coupling_size_MHz": 20.2, "highest_NQR_line_MHz": 10.4}, "Cu4": {"Vzz_1e21_V_per_m2": 2.45, "asymmetry": 0.98, "isotope": "63Cu", "quadrupole_coupling_size_MHz": 13.0, "highest_NQR_line_MHz": 7.49}, "P1": {"Vzz_1e21_V_per_m2": -1.88, "asymmetry": 0.86}, "P2": {"Vzz_1e21_V_per_m2": -5.04, "asymmetry": 0.01}, "P3": {"Vzz_1e21_V_per_m2": -1.4, "asymmetry": 0.68}, "P4": {"Vzz_1e21_V_per_m2": 8.55, "asymmetry": 0.15}}}, "ground_state": {"method": "r²SCAN", "program": "dft", "energy_above_hull_meV_per_atom": 50, "magnetic_order": "none"}, "notes_on_the_results": {"notes": ["At Cu1, a coarser mesh of k-points changes the gradient by 9%.", "At Cu2, a coarser mesh of k-points changes the gradient by 9%.", "At Cu4, a coarser mesh of k-points changes the gradient by 8%.", "By Löwdin's projections, Cu2's d orbitals hold 9.70 electrons, and dxy + dx²−y² − (dxz + dyz)/2 − dz² is 0.00, with z along the axis of Vzz; Cu3's d orbitals hold 9.68 electrons, and dxy + dx²−y² − (dxz + dyz)/2 − dz² is −0.15, with z along the axis of Vzz; Cu4's d orbitals hold 9.68 electrons, and dxy + dx²−y² − (dxz + dyz)/2 − dz² is −0.02, with z along the axis of Vzz. These counts move charge from anions to cations, so they compare only between sites with like neighbours, and to about 0.03 electron. A positive imbalance makes Vzz more positive, but uneven p orbitals, which aren't counted, often outweigh it.", "At Ca1, Ca2, P1, P2, P3 and P4, a coarser mesh of k-points may change the gradient by up to a quarter, or by 0.04 × 10²¹ V/m² where it is small.", "Where the asymmetry is near 1, Vzz's sign and axis say little."]}, "run_times": {"this_property": ["r²SCAN single point with electric field gradients, 2 runs (30 atoms): 34 s (144 k-points) and 54 s (180 k-points) on 16 vCPUs (Intel Xeon).", "r²SCAN single point (30 atoms, 180 k-points): 85 s on 16 vCPUs (Intel Xeon).", "Together these used 46 vCPU-minutes."]}}